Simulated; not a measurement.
{"formula": "KPO3", "space_group": "P2_1/c", "property": "point defect", "of": {"defect": "N on O's site", "site": ["O", "4e", 0.1614, 0.045, 0.1437]}, "method": {"name": "r²SCAN supercell at one k-point, searched from several starting structures in PBEsol, relaxed in VASP, given its energies by single points in our DFT code, corrected for its size, and set against HSE06's band edges", "program": "VASP 6.6.1 for the supercells' structures, with our DFT code for their energies, our DFT code for the band edges and the permittivity, and pydefect 0.10.1 for the correction", "known_error": "Twenty-four acceptors' levels were 0.26 eV from measured ones on average, and mostly too deep; formation energies were 0.5 eV off for Schottky and Frenkel pairs, nearly all in halides, and a like calculation of neutral oxygen vacancies was 0.8 eV off. All those tests but the oxygen vacancies' had VASP's energies for the supercells, and not our DFT code's. The cells weren't relaxed again in our DFT code, which would usually change the energies only slightly. A capture's relaxation and emission peak are more sensitive to that."}, "notes": ["The remaining notes are on the crystal's structure and ground state.", "The gap in r²SCAN is typically 20 to 30% too narrow, by our tests."], "caution": "Some of these results are doubtful; see the notes after them.", "structure": {"cell": {"a": 7.371, "b": 11.976, "c": 11.913, "beta": 114.96}, "sites": [["K", "4e", 0.0746, 0.1425, 0.4198], ["K", "4e", 0.2282, 0.082, 0.8784], ["K", "4e", 0.3056, 0.744, 0.9002], ["P", "4e", 0.2495, 0.171, 0.1769], ["P", "4e", 0.2825, 0.5715, 0.6541], ["P", "4e", 0.3914, 0.5549, 0.1638], ["O", "4e", 0.1037, 0.2379, 0.2045], ["O", "4e", 0.1526, 0.6617, 0.6644], ["O", "4e", 0.1614, 0.045, 0.1437], ["O", "4e", 0.2727, 0.5484, 0.0278], ["O", "4e", 0.2846, 0.5737, 0.2439], ["O", "4e", 0.3175, 0.2096, 0.0824], ["O", "4e", 0.36, 0.5768, 0.5576], ["O", "4e", 0.439, 0.1505, 0.3094], ["O", "4e", 0.4678, 0.5553, 0.79]], "relaxed_in": "r²SCAN", "starting_structure": "a measured one from the Crystallography Open Database"}, "values": {"host_band_gap_eV": 7.04, "stable_charges": [1, 0, -1], "transition_levels": [{"charges": "+1/0", "above_valence_band_eV": null, "below_conduction_band_eV": null}, {"charges": "0/-1", "above_valence_band_eV": 2.82, "below_conduction_band_eV": 4.22}], "formation_energy_with_fermi_level_at_valence_band_top_eV": {"+1": null, "0": 1.97, "-1": 4.8}, "formation_energy_with_fermi_level_in_mid_gap_eV": 1.28, "growth_for_these_energies": {"favours_the_defect": "most", "chemical_potentials_from_elements_at_0_K_eV": {"N": -1.03, "O": -3.39}, "in_equilibrium_with": ["N₂ gas at 1000 K and 1 bar", "elemental P", "solid K₅P₃O₁₀ (structure by analogy)"]}, "unpaired_electrons": {"+1": null, "0": 1, "-1": 0}, "capture_of_a_carrier": {"charge_before": 0, "captures": "electron", "zero_phonon_line_eV": 4.22, "relaxation_energy_eV": 1.32, "mean_phonon_energy_meV": 83, "huang_rhys_factor": 16.0, "classical_barrier_to_nonradiative_capture_eV": 1.59, "emission_peak_if_radiative_eV": 2.9, "emission_width_at_300_K_eV": 0.81}}, "ground_state": {"method": "r²SCAN", "program": "our DFT code", "energy_above_hull_meV_per_atom": 0, "magnetic_order": "none"}, "notes_on_the_results": {"notes": ["Charges from +1 to −1 were calculated, in a supercell of 120 atoms whose images lie 11.9 Å apart. There, at one mean-value k-point, away from Γ, VASP relaxed eleven defect structures with PBEsol, and then, with r²SCAN, the best at each charge that the defect held. A relaxation stops, often at its first step in the second functional, once it is predicted to gain under 4 meV more in the first or 8 meV in the second, and that gain is counted. One that runs out of steps may have up to 50 meV left. The size correction (after Kumagai and Oba) uses a static permittivity of 4.8 to 5.5 by axis. Of three sites it is on the one that is lowest at a charge of −1, by 1.82 and 1.89 eV in PBEsol. Its other charges were started only there, and on another site its levels may differ. Of the nine sites that O has, only three were calculated.", "Aligned by the mean electrostatic potential, HSE06's valence-band top lies 0.84 eV below r²SCAN's, and its conduction-band bottom 0.29 eV above r²SCAN's, whose gap is 5.90 eV with the supercell's settings. Unless it is said below, a deep level stays put while those edges move, so its depth changes by that edge's shift.", "The formation energies and levels are from single points in our DFT code with r²SCAN, at the same k-point, on the structures that VASP relaxed: the perfect cell's and the defect's at charges of +1, 0 and −1. The elements' energies are our DFT code's too, as the chemical potentials are. The structures, the spins, the orbitals that decide which states count and the relaxation that follows a capture are VASP's. So are r²SCAN's own gap and band edges above, and the energy by which the perfect crystal traps a carrier, which therefore compares only roughly with the energies here.", "At a charge of −1, it has 2 P at 1.61 Å, where O had 2 P at 1.63 Å. At a charge of 0, with one unpaired electron and 54% of the atoms' spin on one N, it has 2 P at 1.65 Å, where O had 2 P at 1.63 Å. At a charge of +1, it has 2 P at 1.64 Å, where O had 2 P at 1.63 Å, and lies 0.3 Å off the site.", "At a charge of 0 the defect can capture an electron from the conduction-band bottom, which frees 4.22 eV. The atoms then move, by 3.3 amu^½ Å in mass-weighted distance, and give 1.32 eV to phonons, so the emission peaks at 2.90 eV. Of that relaxation, 0.40 eV is the correction for the cell's size, mostly for the ions' polarisation beyond it. The motion and its forces are only those within the cell. By the forces that set off that motion, the phonons' mean energy is 83 meV, and so the Huang–Rhys factor is 16. That makes the band 0.78 eV wide at half its height in the cold, and 0.81 eV at 300 K. The two states' parabolas cross 1.6 eV up, which is the classical barrier to capture without light. Any error in HSE06's gap passes into these energies. Stiff modes rule the phonons' mean energy, so the Huang–Rhys factor is a lower bound. The electron is taken from its band's edge, though by this method it first traps itself in this crystal, by 1.57 eV, which would lower the zero-phonon line by as much. In our tests in GaN, this method's emission peaks were 0.15 to 0.9 eV too low.", "N₂ and O₂ are taken as no richer than at 1000 K and 1 bar, and all else is at 0 K. With the Fermi level less than 2.24 eV below the conduction-band bottom its energy is below zero, so it would form until it had pushed the Fermi level back.", "The level (+1/0) lies inside r²SCAN's own valence band, and would leave the gap if it moved with that edge to HSE06's. By this method, the last hole at a charge of +1 is bound hardly more deeply, if at all, than one that traps itself in the perfect crystal, which gains 1.29 eV with its self-interaction avoided. So it may belong or pass to the host, and that charge may not be stable. Only the nearest neighbours are listed, so longer bonds may be left out. HSE06 often makes so wide a gap too narrow, by a few tenths of an eV or, in the widest, by over 2 eV, so levels may lie further from one edge or both than is given, and one just inside the true gap may be missed. The edges' error also passes into the formation energies of charged states, and of those with a shallow or localised carrier.", "Another form of this crystal is 5 meV per atom lower, so this one may be unstable to a distortion that this supercell can't hold.", "With two or more holes, this defect may have a lower structure than the search found, since the atoms around it can then bond or move in more ways than were tried. So the values that this is likeliest to change aren't given, and the others are for the structures that were found."]}, "run_times": {"this_property": ["Our DFT code, r²SCAN single point (60 atoms, 12 k-points): 10 s on 16 vCPUs (Intel Xeon).", "Our DFT code, HSE06 single point with band energies (60 atoms, 6 k-points, bands at 1 k-point): 5.4 min on 32 vCPUs (AMD EPYC).", "Our DFT code, r²SCAN single point with band energies (60 atoms, 24 k-points, bands at 4 k-points): 31 s on 16 vCPUs (Intel Xeon).", "Our DFT code, r²SCAN DFPT Γ-point phonons, permittivity and Born charges with their ground state (60 atoms, 12 k-points, further k-points of its own for the field's response): 4.8 min on 16 vCPUs (Intel Xeon).", "pydefect, finite-size charge corrections, 12 runs: 2 to 3 s each on 4 vCPUs, summing to 31 s.", "Our DFT code, r²SCAN single point, 4 runs (120 atoms, 1 k-point): from 2.1 min to 5.1 min (spin-polarised) on 4 vCPUs (Intel Xeon), summing to 15 min.", "Its runs, timed or not, include those on the perfect crystal, and any on an element, but not those behind its hull of competing phases."]}}